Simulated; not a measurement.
{"material": "amorphous SiO₂/largely crystalline HfO₂ with an oxide layer of 75% P and 25% In", "family": "dipole layers between amorphous silica and largely crystalline hafnia", "design": {"dopant": "P", "codopant": "In", "share": 25}, "added_cations_1e14_per_cm2": {"In": 1.81, "P": 5.44}, "method": "Learned potentials made this structure. NEP89 quenched the two films, and PET-MAD relaxed them, and then, with every mass set to 25 u, melted the middle of the stack at 5000 K, held it at 3200 K for 4.5 ps, cooled it to 1400 K in 9 ps and then to 100 K, and relaxed it. r²SCAN at 500 eV (PAW, Γ point, dipole correction) then relaxed it for up to 12 steps, towards 0.12 eV/Å. Atoms tagged 0 stayed where the potentials put them, and those tagged 2 moved as one body. The undoped stacks' and crystalline oxides' values were calculated beforehand in the DFT code, with the same PAW files. A threshold shift is the vacuum step of a blank, which is the same stack with a layer of HfO₂, less this stack's. In trials with P alone, no chain of bonds joined the silica to the hafnia in 3 of 16 cells. The shift of such a cell is that of two separate faces with the oxide between them, and not of a bonded gate stack.", "check_against_measurements": "This method missed its check: for six elements, differences between mean shifts were 0.32 V off, where 0.25 was allowed and predicting no change gives 0.44. That supports a large change's direction, and not its size. The other quantities are unchecked. No measured shift was compared for In. No measured shift was compared for P.", "limits": "There is no silicon channel, gate metal or fixed charge, and the layer was put at the interface by hand. The potentials have no explicit long-range electrostatics. PET-MAD's energies favour large dipoles more than r²SCAN's do, so it probably exaggerates differences between layers. The slab's free faces can set its gap. The melt's height is fixed by an assumed volume for each oxide, which the added thickness mostly repeats.", "note": "This is one small glass. Its step scatters from glass to glass by 0.6 to 1.2 V, depending on the layer, so only the mean of many is a prediction. A state's shares are as the DFT code divides it among the atoms, and another division would give other shares.", "zero_of_the_shifts": "The blank only adds HfO₂ to HfO₂, which should shift nothing, yet its vacuum step lies 0.26 ± 0.05 V from that of the stack with no layer, for an unknown cause. So the zero of these shifts is unsure by about that much, and those from the blank were mostly more negative than the measured ones.", "threshold_shift_of_all_cells_V": {"mean": -0.354, "standard_error": 0.098, "cells": 124, "mean_from_the_stack_with_no_layer": -0.081}, "r2SCAN": {"vacuum_step_hafnia_less_silica_eV": -0.754, "slab_gap_eV": 0.5, "highest_filled_state_shares": {"O": 0.95, "Si": 0.0, "Hf": 0.05, "P": 0.0, "In": 0.0}, "lowest_empty_state_shares": {"O": 0.37, "Si": 0.0, "Hf": 0.0, "P": 0.03, "In": 0.6}, "threshold_shift_V": -0.3, "largest_force_left_eV_per_angstrom": 0.639, "dopants": {"In": {"effective_coordination_number": 3.84, "oxygen_bond_angstrom": 2.096, "share_of_its_oxygens_on_Si": 0.0, "share_of_its_oxygens_on_Hf": 0.75}, "P": {"effective_coordination_number": 3.9, "oxygen_bond_angstrom": 1.541, "share_of_its_oxygens_on_Si": 0.09, "share_of_its_oxygens_on_Hf": 0.7}}, "Si_O_Si_bridges": 47, "oxygens_on_one_Si": 2, "O_O_bonds": 0}, "structure_from_the_learned_potentials": {"cell_angstrom": [10.5, 10.5, 30.0], "elements": "O Si O O O Si Si Si Si O O Si O O Si O O Si O O O Si O O O O O Si Si Si O O O O O Si O Si O Si O O O Si Si O O O Si Si O O Si O Si O O O O O O Si O O Si O O O O O O Si Hf O O Hf O Hf O Hf O O Hf O Hf O O O O O Hf Hf Hf O O Hf O O O Hf O Hf O Hf O O O O Hf Hf Hf Hf O Hf O O O Hf O O O O O Hf O Hf O O O O Hf O O O O Hf O O O O O Hf O O O P O O O O O P O O O In In P O O P P O O P O O O O O", "tags": "00010110100001111010110111100011010001011100000110011110100001100101011122221121112222111111222122112222111122111222211221212211111221112122221111111111111111111111111111", "positions_angstrom": [[9.705, 2.914, 5.207], [5.353, 4.503, 6.618], [2.316, 9.972, 5.732], [6.285, 3.626, 10.439], [0.91, 6.389, 7.548], [9.166, 5.851, 11.803], [5.187, 0.093, 11.633], [0.956, 6.766, 5.949], [1.327, 6.996, 11.579], [6.154, 0.969, 7.814], [7.594, 1.298, 5.645], [10.492, 2.656, 8.358], [0.578, 3.699, 7.262], [7.679, 8.469, 10.489], [4.942, 2.771, 10.735], [1.412, 7.191, 9.95], [2.252, 10.049, 10.107], [9.18, 1.547, 5.984], [5.309, 10.156, 10.056], [6.654, 5.392, 6.239], [1.431, 3.11, 11.314], [2.315, 9.779, 11.728], [1.204, 1.643, 8.736], [1.105, 0.15, 12.381], [7.674, 7.954, 13.26], [5.326, 1.689, 11.847], [9.789, 4.409, 12.025], [7.882, 5.614, 7.244], [3.874, 9.891, 6.269], [2.011, 6.292, 8.734], [10.302, 6.952, 12.17], [6.285, 6.303, 9.753], [5.508, 2.968, 6.101], [2.057, 5.605, 11.91], [10.183, 0.298, 5.634], [0.75, 9.684, 6.197], [4.953, 0.424, 5.566], [7.683, 7.122, 9.574], [9.308, 1.839, 7.582], [2.412, 4.357, 10.967], [10.221, 10.477, 10.117], [3.889, 3.849, 11.255], [0.666, 5.363, 5.125], [6.073, 1.426, 6.248], [3.725, 6.947, 6.431], [9.153, 5.271, 6.4], [5.13, 4.514, 8.239], [2.241, 4.823, 9.402], [10.312, 3.143, 11.24], [10.303, 4.247, 5.941], [4.221, 5.457, 5.974], [9.89, 3.298, 9.688], [1.037, 0.072, 9.16], [9.05, 9.842, 12.343], [6.319, 4.748, 9.307], [3.804, 10.355, 7.833], [9.68, 1.839, 11.924], [2.442, 7.147, 5.495], [4.506, 8.368, 6.194], [0.769, 9.697, 7.831], [0.193, 8.203, 5.732], [7.7, 9.043, 12.038], [6.441, 9.962, 12.36], [7.91, 7.113, 7.895], [4.909, 0.551, 8.782], [2.074, 8.263, 12.187], [7.689, 4.542, 8.465], [4.375, 1.959, 9.434], [3.37, 6.848, 8.027], [3.765, 10.187, 12.254], [8.834, 6.193, 10.254], [10.136, 0.31, 11.709], [0.934, 6.542, 24.436], [0.926, 2.54, 22.868], [0.934, 5.065, 23.052], [4.432, 1.288, 24.448], [9.848, 1.42, 20.838], [9.309, 10.493, 19.594], [2.684, 5.392, 24.868], [1.138, 2.574, 20.642], [4.449, 10.189, 20.058], [8.131, 4.042, 19.128], [6.182, 3.951, 23.342], [6.184, 0.14, 24.875], [0.931, 1.285, 24.448], [7.93, 10.319, 23.054], [3.807, 5.635, 14.361], [2.75, 3.814, 21.268], [2.712, 7.947, 17.09], [6.68, 8.302, 16.935], [8.036, 2.798, 20.714], [4.496, 4.792, 20.733], [7.933, 6.541, 24.439], [4.429, 7.789, 22.861], [0.932, 10.32, 23.047], [9.896, 5.072, 19.185], [2.681, 2.582, 24.822], [7.928, 2.541, 22.862], [2.544, 1.34, 19.856], [0.742, 8.307, 17.224], [6.185, 7.831, 24.816], [7.932, 1.29, 24.446], [4.433, 10.316, 23.059], [2.682, 3.95, 23.346], [9.608, 9.118, 21.211], [0.625, 6.854, 15.788], [5.572, 0.147, 16.594], [9.167, 7.928, 17.159], [6.182, 9.203, 23.344], [9.682, 9.206, 23.332], [4.622, 8.955, 16.968], [3.171, 6.279, 18.221], [4.64, 7.828, 18.682], [4.433, 6.536, 24.443], [2.676, 7.834, 24.813], [9.675, 2.586, 24.824], [7.928, 7.791, 22.854], [0.752, 7.93, 20.59], [3.269, 6.409, 20.338], [9.684, 5.396, 24.866], [4.432, 5.065, 23.053], [6.231, 3.724, 21.215], [9.683, 7.836, 24.803], [4.438, 8.208, 20.655], [4.429, 2.537, 22.863], [2.681, 9.202, 23.338], [5.91, 6.421, 20.85], [10.22, 1.975, 15.913], [9.719, 3.902, 21.211], [6.297, 8.925, 21.29], [7.617, 7.455, 20.796], [9.684, 0.142, 24.864], [6.183, 5.39, 24.867], [9.539, 6.604, 20.534], [7.569, 1.199, 19.548], [6.578, 1.388, 17.659], [2.678, 0.139, 24.867], [6.629, 3.099, 16.83], [7.932, 5.068, 23.051], [0.935, 7.79, 22.85], [6.179, 2.582, 24.817], [9.681, 3.953, 23.347], [4.575, 4.75, 18.787], [0.378, 9.208, 19.064], [10.498, 1.211, 18.338], [6.702, 6.714, 13.143], [7.89, 8.796, 19.134], [10.045, 5.08, 17.156], [0.628, 4.492, 14.934], [0.906, 3.857, 19.242], [4.58, 7.988, 15.153], [3.747, 0.679, 19.13], [5.56, 6.966, 12.271], [0.322, 10.107, 16.414], [4.81, 1.736, 18.748], [1.64, 2.642, 15.089], [6.432, 4.84, 17.774], [0.715, 5.373, 16.171], [8.544, 0.455, 17.178], [6.321, 6.245, 14.594], [7.819, 7.914, 17.814], [4.747, 6.45, 15.127], [4.923, 6.018, 16.63], [2.063, 5.103, 16.912], [10.032, 0.855, 16.905], [7.779, 5.668, 12.666], [1.086, 6.768, 18.852], [2.523, 8.808, 21.205], [3.281, 10.4, 17.89], [7.572, 6.511, 18.494]]}, "structure_after_r2SCAN": {"cell_angstrom": [10.5, 10.5, 30.0], "elements": "O Si O O O Si Si Si Si O O Si O O Si O O Si O O O Si O O O O O Si Si Si O O O O O Si O Si O Si O O O Si Si O O O Si Si O O Si O Si O O O O O O Si O O Si O O O O O O Si Hf O O Hf O Hf O Hf O O Hf O Hf O O O O O Hf Hf Hf O O Hf O O O Hf O Hf O Hf O O O O Hf Hf Hf Hf O Hf O O O Hf O O O O O Hf O Hf O O O O Hf O O O O Hf O O O O O Hf O O O P O O O O O P O O O In In P O O P P O O P O O O O O", "tags": "00010110100001111010110111100011010001011100000110011110100001100101011122221121112222111111222122112222111122111222211221212211111221112122221111111111111111111111111111", "positions_angstrom": [[9.705, 2.914, 5.207], [5.353, 4.503, 6.618], [2.316, 9.972, 5.732], [6.3, 3.615, 10.437], [0.91, 6.389, 7.548], [9.22, 5.834, 11.814], [5.166, 0.082, 11.632], [0.956, 6.766, 5.949], [1.363, 6.977, 11.583], [6.154, 0.969, 7.814], [7.594, 1.298, 5.645], [10.492, 2.656, 8.358], [0.578, 3.699, 7.262], [7.656, 8.461, 10.476], [4.966, 2.757, 10.74], [1.404, 7.171, 9.96], [2.234, 10.041, 10.108], [9.18, 1.547, 5.984], [5.293, 10.146, 10.06], [6.654, 5.392, 6.239], [1.463, 3.084, 11.294], [2.3, 9.764, 11.721], [1.204, 1.643, 8.736], [1.061, 0.074, 12.388], [7.673, 7.903, 13.216], [5.367, 1.671, 11.848], [9.872, 4.407, 12.029], [7.882, 5.614, 7.244], [3.874, 9.891, 6.269], [2.011, 6.292, 8.734], [10.344, 6.946, 12.192], [6.298, 6.287, 9.776], [5.508, 2.968, 6.101], [2.094, 5.581, 11.92], [10.183, 0.298, 5.634], [0.75, 9.684, 6.197], [4.953, 0.424, 5.566], [7.69, 7.106, 9.57], [9.308, 1.839, 7.582], [2.436, 4.338, 10.95], [10.205, 10.476, 10.11], [3.907, 3.826, 11.278], [0.666, 5.363, 5.125], [6.073, 1.426, 6.248], [3.725, 6.947, 6.431], [9.153, 5.271, 6.4], [5.13, 4.514, 8.239], [2.255, 4.82, 9.399], [10.346, 3.124, 11.236], [10.303, 4.247, 5.941], [4.221, 5.457, 5.974], [9.897, 3.294, 9.694], [1.025, 0.072, 9.156], [8.987, 9.858, 12.327], [6.319, 4.738, 9.304], [3.804, 10.355, 7.833], [9.701, 1.834, 11.929], [2.442, 7.147, 5.495], [4.506, 8.368, 6.194], [0.769, 9.697, 7.831], [0.193, 8.203, 5.732], [7.663, 9.024, 12.019], [6.364, 9.868, 12.384], [7.91, 7.113, 7.895], [4.909, 0.551, 8.782], [2.143, 8.233, 12.181], [7.689, 4.542, 8.465], [4.377, 1.952, 9.45], [3.37, 6.848, 8.027], [3.729, 10.239, 12.263], [8.84, 6.192, 10.284], [10.109, 0.295, 11.701], [1.327, 6.821, 24.531], [1.319, 2.819, 22.963], [1.327, 5.344, 23.147], [4.825, 1.567, 24.544], [10.258, 1.716, 20.923], [9.751, 10.769, 19.743], [3.077, 5.671, 24.964], [1.569, 2.891, 20.724], [4.819, 10.513, 20.128], [8.48, 4.334, 19.217], [6.574, 4.23, 23.437], [6.577, 0.419, 24.97], [1.323, 1.564, 24.543], [8.323, 10.598, 23.149], [3.939, 5.6, 14.756], [3.127, 4.113, 21.343], [3.081, 8.192, 17.162], [7.056, 8.509, 17.025], [8.411, 3.054, 20.79], [4.905, 5.087, 20.879], [8.325, 6.82, 24.534], [4.822, 8.068, 22.956], [1.325, 10.599, 23.142], [10.238, 5.363, 19.345], [3.074, 2.861, 24.918], [8.32, 2.82, 22.958], [2.944, 1.687, 19.808], [1.162, 8.689, 17.363], [6.578, 8.11, 24.911], [8.324, 1.569, 24.542], [4.826, 10.595, 23.155], [3.075, 4.229, 23.442], [10.004, 9.39, 21.303], [0.92, 7.286, 15.864], [6.011, 0.344, 16.629], [9.564, 8.328, 17.302], [6.575, 9.482, 23.439], [10.074, 9.485, 23.428], [5.018, 9.174, 16.981], [3.551, 6.605, 18.415], [4.978, 8.135, 18.774], [4.826, 6.815, 24.539], [3.069, 8.113, 24.909], [10.067, 2.865, 24.92], [8.321, 8.07, 22.949], [1.167, 8.211, 20.724], [3.661, 6.728, 20.477], [10.076, 5.675, 24.961], [4.824, 5.344, 23.148], [6.625, 3.997, 21.284], [10.075, 8.116, 24.899], [4.828, 8.549, 20.771], [4.822, 2.816, 22.958], [3.074, 9.481, 23.434], [6.314, 6.713, 20.922], [11.228, 2.332, 15.984], [10.087, 4.189, 21.256], [6.696, 9.23, 21.364], [8.0, 7.764, 20.909], [10.076, 0.421, 24.959], [6.575, 5.669, 24.962], [9.938, 6.901, 20.648], [8.049, 1.498, 19.466], [7.026, 1.686, 17.593], [3.07, 0.418, 24.962], [6.904, 3.446, 16.873], [8.324, 5.348, 23.146], [1.327, 8.07, 22.945], [6.572, 2.861, 24.913], [10.073, 4.232, 23.443], [4.889, 5.013, 18.922], [0.83, 9.529, 19.194], [10.804, 1.446, 18.356], [6.761, 6.622, 13.162], [8.255, 9.14, 19.22], [10.226, 5.537, 17.25], [0.779, 4.941, 15.002], [1.257, 4.135, 19.278], [4.846, 8.054, 15.192], [4.157, 0.97, 19.14], [5.556, 6.757, 12.356], [0.733, 10.404, 16.42], [5.236, 1.993, 18.714], [2.217, 3.653, 15.764], [6.792, 5.12, 17.963], [0.831, 5.838, 16.239], [9.019, 1.173, 16.698], [6.458, 6.206, 14.666], [8.209, 8.219, 17.934], [4.977, 6.522, 15.301], [5.243, 6.263, 16.825], [2.237, 5.374, 16.971], [10.547, 1.222, 16.855], [7.861, 5.601, 12.72], [1.487, 7.061, 18.955], [2.91, 9.123, 21.293], [3.688, 10.646, 17.918], [7.995, 6.818, 18.623]]}, "run_times": ["melt and quench of 2 cells with the learned potential PET-MAD, 64 runs (170 atoms): 2,141 to 4,055 s each on 4 vCPUs (AMD EPYC, Intel Xeon).", "r²SCAN relaxation, 128 runs (170 atoms): 120 to 1,456 s each on 16 vCPUs (AMD EPYC, Intel Xeon).", "HSE06 single point, 4 runs (170 atoms): 403 to 1,291 s each on 16 vCPUs (AMD EPYC, Intel Xeon)."]}